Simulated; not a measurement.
{"formula": "Zr2Pd2InSb", "space_group": "I-42d", "property": "phonon spectrum", "method": {"name": "harmonic phonons by finite displacements in r²SCAN", "program": "The DFT code for the forces and phonopy 4.13 for the interpolation, with our own scripts for the force constants and sums", "known_error": "In our tests of r²SCAN on insulators without moments, the highest optical frequency at Γ, without any longitudinal shift, was typically 1.3% from the measured one (91 crystals) and the entropy at 298 K 1.2% (62), with nine in ten within about 6 and 4%, but one soft polar mode was 30% too low."}, "notes": ["The force constants are from frozen waves at 4 distinct wavevectors, on a superlattice that is at least 12 Å across.", "The LO–TO splitting is from Born charges and ε∞ found by perturbation theory with r²SCAN.", "The optical frequencies at Γ are without the shift of the longitudinal modes.", "The sums over the modes are given whether or not the crystal survives to each temperature, and leave out anharmonicity and thermal expansion.", "An instability between the calculated wavevectors could be missed, as could a weak one to a uniform strain.", "The Debye temperature is that of a Debye spectrum with the same mean frequency, and can lie far from the usual one, which rests on the sound waves.", "The dispersion's lines are in the reciprocal axes of the conventional cell, and run from Γ up to the wave that doubles the primitive cell. A point with * is interpolated, which is least sure for the lowest branches, and can make a real mode imaginary. At ζ = 0 the longitudinal modes have their shift for that direction.", "Wavevectors q are in the reciprocal axes of the conventional cell.", "The values leave out spin–orbit coupling.", "The remaining notes are on the crystal's structure and ground state.", "In an intermetallic compound, boride, carbide or silicide of a transition metal, the gap in r²SCAN can be too wide as well as too narrow."], "values": {"has_imaginary_modes": false, "highest_frequency_cm-1": 212, "optical_frequencies_at_gamma_cm-1": [105, 105, 109, 109, 109, 110, 110, 111, 114, 127, 127, 136, 136, 142, 142, 166, 169, 169, 169, 180, 180, 183, 183, 192, 192, 193, 201, 202, 202, 205, 205, 207, 207], "highest_longitudinal_frequency_at_gamma_cm-1": 212, "frequencies_at_zone_boundary_cm-1": {"q = (0, 0, 1)": [67, 67, 67, 67, 105, 105, 105, 105, 110, 110, 114, 114, 134, 134, 135, 135, 146, 146, 158, 158, 158, 158, 166, 166, 198, 198, 198, 198, 203, 203, 203, 203, 206, 206, 207, 207], "q = (1/2, 0, 1/2)": [69, 71, 75, 75, 98, 102, 103, 106, 116, 118, 122, 124, 136, 138, 141, 142, 145, 145, 155, 157, 162, 164, 180, 182, 183, 183, 192, 193, 196, 197, 199, 201, 206, 208, 209, 209], "q = (1/2, 1/2, 0)": [83, 83, 87, 87, 89, 89, 90, 90, 126, 126, 132, 132, 143, 143, 149, 149, 151, 151, 152, 152, 172, 172, 175, 175, 189, 189, 193, 193, 193, 193, 194, 194, 198, 198, 208, 208]}, "dispersion_cm-1": {"(ζ, 0, 0)": {"ζ = 0": [0, 0, 0, 105, 105, 109, 109, 109, 110, 110, 111, 114, 127, 127, 136, 136, 142, 142, 166, 169, 169, 169, 180, 180, 183, 183, 192, 193, 201, 202, 202, 205, 205, 207, 207, 211], "ζ = 1/2*": [66, 67, 84, 84, 89, 90, 110, 110, 112, 115, 124, 126, 130, 141, 143, 144, 145, 149, 151, 158, 160, 173, 173, 181, 184, 188, 188, 193, 193, 199, 200, 204, 205, 206, 209, 209], "ζ = 1": [67, 67, 67, 67, 105, 105, 105, 105, 110, 110, 114, 114, 134, 134, 135, 135, 146, 146, 158, 158, 158, 158, 166, 166, 198, 198, 198, 198, 203, 203, 203, 203, 206, 206, 207, 207]}, "(ζ, ζ, 0)": {"ζ = 0": [0, 0, 0, 105, 105, 109, 109, 109, 110, 110, 111, 114, 127, 127, 136, 136, 142, 142, 166, 169, 169, 169, 180, 180, 183, 183, 192, 193, 201, 202, 202, 205, 205, 207, 207, 211], "ζ = 1/4*": [43, 50, 88, 96, 96, 100, 100, 106, 108, 112, 121, 121, 136, 137, 142, 143, 144, 145, 158, 165, 168, 171, 180, 180, 184, 184, 191, 196, 196, 198, 199, 200, 204, 205, 206, 210], "ζ = 1/2": [83, 83, 87, 87, 89, 89, 90, 90, 126, 126, 132, 132, 143, 143, 149, 149, 151, 151, 152, 152, 172, 172, 175, 175, 189, 189, 193, 193, 193, 193, 194, 194, 198, 198, 208, 208]}, "(0, 0, ζ)": {"ζ = 0": [0, 0, 0, 105, 105, 109, 109, 109, 110, 110, 111, 114, 127, 127, 136, 136, 142, 142, 166, 169, 169, 169, 180, 180, 183, 183, 192, 192, 201, 202, 202, 205, 205, 207, 207, 212], "ζ = 1/2*": [35, 35, 61, 92, 92, 106, 106, 108, 109, 110, 110, 120, 131, 131, 141, 141, 145, 145, 152, 162, 166, 166, 168, 168, 194, 194, 197, 198, 201, 201, 204, 204, 204, 207, 207, 210], "ζ = 1": [67, 67, 67, 67, 105, 105, 105, 105, 110, 110, 114, 114, 134, 134, 135, 135, 146, 146, 158, 158, 158, 158, 166, 166, 198, 198, 198, 198, 203, 203, 203, 203, 206, 206, 207, 207]}}, "density_of_states": {"bin_width_cm-1": 20, "percent_of_modes": [0, 1, 2, 4, 11, 11, 10, 17, 12, 18, 15]}, "mean_frequency_cm-1": 150, "mean_frequency_by_element_cm-1": {"Zr": 165, "Pd": 148, "In": 135, "Sb": 138}, "debye_temperature_of_the_mean_frequency_K": 287, "widest_gap_cm-1": 0, "zero_point_energy_meV_per_atom": 27.9, "vibrational_free_energy_meV_per_atom": {"50 K": 27, "100 K": 24, "200 K": 4, "298 K": -27, "600 K": -166, "1000 K": -410}, "vibrational_entropy_J_per_K_mol_atoms": {"50 K": 3.1, "100 K": 11.7, "200 K": 25.7, "298 K": 35.0, "600 K": 52.0, "1000 K": 64.7}, "isochoric_heat_capacity_J_per_K_mol_atoms": {"50 K": 7.5, "100 K": 17.0, "200 K": 22.5, "298 K": 23.8, "600 K": 24.7, "1000 K": 24.8}, "isochoric_specific_heat_at_298_K_J_per_g_K": 0.226, "mean_on_site_force_constant_N_per_m": {"Zr": 156, "Pd": 149, "In": 135, "Sb": 151}, "rms_displacement_along_one_axis_at_298_K_Å": {"Zr": 0.069, "Pd": 0.072, "In": 0.073, "Sb": 0.071}, "rms_displacement_along_one_axis_at_0_K_Å": {"Zr": 0.035, "Pd": 0.035, "In": 0.035, "Sb": 0.034}, "rms_displacement_by_axis_at_298_K_Å": {"Zr": {"c": 0.069, "perpendicular to c": 0.069}, "Pd": {"c": 0.072, "perpendicular to c": 0.072}, "In": {"c": 0.073, "perpendicular to c": 0.074}, "Sb": {"c": 0.072, "perpendicular to c": 0.07}}}, "structure": {"cell": {"a": 6.351, "c": 12.755}, "sites": [["Zr", "8c", 0, 0, 0.2455], ["Pd", "8d", 0.2559, 0.25, 0.125], ["In", "4a", 0, 0, 0], ["Sb", "4b", 0, 0, 0.5]], "relaxed_in": "r²SCAN", "starting_structure": "a calculated one from the Open Quantum Materials Database"}, "ground_state": {"method": "r²SCAN", "program": "dft", "energy_above_hull_meV_per_atom": 0, "magnetic_order": "none"}, "notes_on_the_results": {"notes": ["The zone's boundary is listed only where a wave doubles the cell. The softest mode there has 35% of its kinetic energy on Pd, 23% on In, 23% on Zr and 19% on Sb, and moves the atoms mostly perpendicular to c. In moves furthest.", "The spectrum has no gap wider than 6 cm⁻¹."]}, "run_times": {"this_property": ["r²SCAN single point (12 atoms, 256 k-points): 35 s on 4 vCPUs (AMD EPYC).", "r²SCAN single point, 45 runs: from 26 s (12 atoms, 256 k-points) to 83 s (24 atoms, 128 k-points) on 16 vCPUs (AMD EPYC), summing to 44 min.", "r²SCAN DFPT permittivity and Born charges with their ground state (12 atoms, 147 k-points, 8×8×8 k-mesh for the density and further k-points of its own for the field's response): 1.9 min on 16 vCPUs (AMD EPYC).", "phonopy, phonon spectrum and thermal properties from given force constants (12 atoms): 3 s on 4 vCPUs (AMD EPYC).", "phonopy, phonon density of states from given force constants (12 atoms): 2 s on 4 vCPUs (AMD EPYC).", "phonopy, phonon dispersion from given force constants (12 atoms): 2 s on 4 vCPUs (AMD EPYC).", "Together these used 12 vCPU-hours."]}}